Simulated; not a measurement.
{"formula": "LaY2Ni", "space_group": "P4/mmm", "property": "Bader charges", "method": {"name": "r²SCAN, with Bader's analysis of the density", "program": "our DFT code", "known_error": "In our tests on over 100 crystals, our DFT code's and VASP's mean charges of an element differed by 0.01 e in the median, and by about 0.3 e at most, in perchlorates, where our DFT code's match a calculation with all the electrons."}, "notes": ["A Bader charge is not an oxidation state: in a salt it's usually smaller, and in an alloy it also counts how the atoms share the space.", "Our own script averages the atoms' charges, and gives any maximum of the density on a bond between two like atoms of a non-metal or metalloid to those atoms.", "Electrons between the atoms, as in an electride, count as an atom's unless the density has a maximum there."], "structure": {"cell": {"a": 3.451, "c": 9.142}, "sites": [["La", "1a", 0, 0, 0], ["Y", "2h", 0.5, 0.5, 0.3255], ["Ni", "1b", 0, 0, 0.5]], "relaxed_in": "r²SCAN", "starting_structure": "a calculated one from the Alexandria database"}, "values": {"mean_charges_e": {"La": -0.24, "Y": 1.12, "Ni": -2.01}, "mean_basin_volumes_Å3": {"La": 39.1, "Y": 21.1, "Ni": 27.6}}, "ground_state": {"method": "r²SCAN", "program": "our DFT code", "energy_above_hull_meV_per_atom": 69, "magnetic_order": "none"}, "notes_on_the_results": {"notes": ["The remaining notes are on the crystal's structure and ground state.", "Another structure of this formula, one from Alexandria in space group Pnma, lies 63 meV per atom below the crystal."]}, "run_times": {"this_property": ["Our DFT code, r²SCAN single point with Bader charges (4 atoms, 1,960 k-points): 41 s on 4 vCPUs (Intel Xeon)."]}}